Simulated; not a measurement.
{"formula": "TiTaCAs", "space_group": "P6_3mc", "property": "plasma frequency and Fermi velocity", "method": {"name": "r²SCAN", "program": "The DFT code and BoltzTraP2 26.3.1", "known_error": "In our tests on 28 metals, its plasma frequencies missed the measured ones by 13% in the median and were mostly too high, most of all in the magnets Fe and FeSn, at 1.7 and 2.6 times the measured."}, "notes": ["BoltzTraP2 interpolated the bands from 400 irreducible k-points. The sums over the Fermi surface are at 300 K, without spin–orbit coupling. The plasma frequency is Drude's, unscreened. All electrons are taken to have one mean free path λ, which isn't calculated. Correlations that make electrons heavier are left out."], "values": {"plasma_frequency_eV": 2.7, "rms_fermi_velocity_1e5_m_per_s": 4.42, "resistivity_times_mean_free_path_1e-16_ohm_m2": 34.9, "lowest_plasma_frequency_eV": 2.62, "highest_plasma_frequency_eV": 2.85, "resistivity_times_mean_free_path_along_best_axis_1e-16_ohm_m2": 34.7, "resistivity_times_mean_free_path_along_worst_axis_1e-16_ohm_m2": 35.5}, "structure": {"cell": {"a": 3.273, "c": 11.801}, "sites": [["Ti", "2b", "1/3", "2/3", 0], ["Ta", "2b", "1/3", "2/3", 0.3084], ["C", "2a", 0, 0, 0.4066], ["As", "2b", "1/3", "2/3", 0.6528]], "relaxed_in": "r²SCAN", "starting_structure": "a calculated one from the Open Quantum Materials Database"}, "ground_state": {"method": "r²SCAN", "program": "dft", "energy_above_hull_meV_per_atom": 0, "magnetic_order": "none"}, "notes_on_the_results": {"notes": ["The plasma frequency is 2.62 eV in the ab plane and 2.85 along c, with a root mean square of 2.70. On their own k-mesh, these sums have 0.20 states per eV and atom at the Fermi level.", "The resistivity times λ is 34.7 × 10⁻¹⁶ Ω m² in the ab plane and 35.5 along c, with a harmonic mean of 34.9."]}, "run_times": {"this_property": ["r²SCAN single point with band energies, 2 runs (8 atoms, 576 k-points): 19 s (bands at 72 k-points) and 32 s (bands at 176 k-points) on 4 vCPUs (AMD EPYC).", "r²SCAN single point with band energies, 3 runs (8 atoms, 576 k-points): from 12 s (bands at 320 k-points) to 14 s (bands at 400 k-points) on 16 vCPUs (AMD EPYC), summing to 39 s.", "BoltzTraP2, band interpolation and Boltzmann transport, 3 runs (8 atoms): from 6 s (8 bands, 72 irreducible k-points) to 7 s (9 bands, 400 irreducible k-points) on 4 vCPUs (Intel Xeon), summing to 19 s.", "Together these used 15 vCPU-minutes."]}}